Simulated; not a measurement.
{"material": "amorphous Al₀.₅Si₀.₅O₁.₂₇N₀.₃₂ on monolayer MoSe₂", "family": "amorphous insulators on monolayer channels", "design": {"channel": "MoSe2", "host": "Si", "guest": "Al", "share": 0.5, "nitrogen": 0.2}, "what": "band alignment of amorphous Al₀.₅Si₀.₅O₁.₂₇N₀.₃₂ and monolayer MoSe₂, as the mean of 16 stacks", "method": "A stack is periodic, with one perfect trigonal prismatic sheet of 12 formula units between the two faces of a film of the insulator. The film was melted and quenched alone by the learned potential PET-MAD, with every mass set to 25 u, and four hydrogens on each face, which extra anions balance (two H₂O in an oxide). Restraints kept it within 21 Å, the anions apart, and each hydrogen on an anion near its face. That potential, with D3's dispersion, laid the sheet on the film and set the stack's height. Then r²SCAN+rVV10 relaxed its atoms for up to about eight steps at Γ, and r²SCAN at one other k-point lined up the sheet and the film's middle by the potentials at their atoms. The insulator's edges are medians over 6 cells of the glass alone, which PET-MAD quenched and r²SCAN relaxed. They are from PBE0 with 1/ε∞ of exact exchange, in one snapshot of PET-MAD's zero-point and 300 K vibrations. The sheet is cut from the 2H crystal, as r²SCAN+rVV10 relaxes that. Its edges are the free sheet's in HSE06, each moved as spin–orbit coupling moves r²SCAN's. The code is our DFT code, but for the crystal, the spin–orbit shifts and the glass's ε∞, which are VASP's. The optical permittivity is from r²SCAN in VASP.", "check_against_measurements": {"summary": "This method failed its check, against 20 barriers for holes by photoemission on MoS₂ and WS₂ of one or more layers. A change of insulator was 1.31 eV off (root mean square), where 0.5 was allowed and predicting no change gives 1.28. The values were 1.0 eV off, and the worst, one each of TiO₂ and ZnO, 2.5 eV. Three changes of channel on silica were 0.95 eV off, against 0.57. Six conduction edges by internal photoemission were from 0.4 eV too low to 1.4 eV too high. These figures are from before hydrogen was tethered to the anions in the melt. The channel's gap, which the barrier for electrons subtracts, is unchecked, as are the density, the permittivity and the bonds.", "properties": {}}, "caveats": ["The barriers rest on the dipoles of the film's faces, which the potential and the assumed amount of hydrogen set, and the standard errors leave that out. The potential feels no long-range field, and nothing keeps a film unpolarised. So a stack's barriers are for the film's middle, between faces whose own can differ by 2 eV. An insulator that is grown on a sheet may meet it quite differently, and its screening of the sheet's gap isn't included.", "A stack has a gap if r²SCAN gives it over 0.3 eV at its one k-point. The others are averaged in, and the mean is unsound if they are the majority.", "By our own rule, a cell is partly crystallised if its cations' strongest Bragg peak is over half a perfect crystal's. Glassy ones have 0.15 to 0.4 of it, and some lie between.", "The hybrid's gaps of these glasses can miss those of real films by about 2 eV either way. Silica's is 9.9 eV against a measured 8.9 (Afanas'ev and Stesmans, 2000).", "The quick quench leaves defects in some films, such as molecules of water, or silicon with under four anions."], "percent_of_stacks_with_a_gap": 93.75, "channel_gap_ev": 1.799, "values": {"electron_barrier_ev": 1.979, "hole_barrier_ev": 3.114, "insulator_gap_ev": 6.892, "density_g_cm3": 2.522, "optical_permittivity": 2.599}, "standard_errors_of_sampling": {"electron_barrier_ev": 0.205, "hole_barrier_ev": 0.214, "insulator_gap_ev": 0.218, "density_g_cm3": 0.021, "optical_permittivity": 0.027}, "standard_deviation_between_stacks_ev": 0.65, "with_the_glass_edges_from": {"r2scan": {"electron_barrier_ev": 1.05, "hole_barrier_ev": 1.119}, "hse06": {"electron_barrier_ev": 1.296, "hole_barrier_ev": 1.819}, "dielectric_dependent_pbe0_at_rest": {"electron_barrier_ev": 2.068, "hole_barrier_ev": 3.074}}, "partly_crystallised_but_counted_with_the_rest": {"stacks": "0 of 16", "cells_of_the_glass": "0 of 6"}, "estimate_for_four_sheets": {"how": "No such stack was calculated. Four free sheets' edges are placed by the potentials at their outermost sheet's atoms, in the monolayer's line-up. They are from a 6×6 k-mesh, which can widen the gap by about 0.1 eV.", "electron_barrier_ev": 2.018, "hole_barrier_ev": 3.335, "channel_gap_ev": 1.539}, "definitions": "The barrier for holes is the channel's valence edge less the insulator's, and that for electrons is the insulator's conduction edge less the channel's. By our own rule, the glass's valence edge passes over one filled level for every 20 anions, which in oxides usually puts it 0.2 to 0.7 eV under the highest, and with nitrogen can put it further. Its conduction edge passes over up to as many empty levels that are spread over fewer than ten atoms.", "run_times": ["r²SCAN and HSE06 on the channel in our DFT code, 2 runs (3 to 12 atoms): 10 to 58 s each on 16 vCPUs (AMD EPYC).", "melt, quench and vibrations of the glass with PET-MAD, 6 runs (124 atoms): 2,225 to 3,241 s each on 4 vCPUs (AMD EPYC).", "r²SCAN relaxation of the glass in our DFT code, 6 runs (124 atoms): 115 to 308 s each on 16 vCPUs (AMD EPYC, Intel Xeon).", "levels of the glass in our DFT code, once with HSE06 and twice with dielectric-dependent PBE0, 6 runs (124 atoms): 202 to 381 s each on 16 vCPUs (AMD EPYC, Intel Xeon).", "melt and quench of the film with PET-MAD, 16 runs (157 atoms): 2,456 to 3,215 s each on 4 vCPUs (AMD EPYC).", "relaxation of the sheet on the film with PET-MAD and D3, 16 runs (193 atoms): 375 to 791 s each on 4 vCPUs (AMD EPYC).", "r²SCAN+rVV10 relaxation of the stack in our DFT code, 16 runs (193 atoms): 83 to 189 s each on 16 vCPUs (AMD EPYC, Intel Xeon)."]}